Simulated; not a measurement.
{"material": "amorphous Ta₆₅La₁₇Hf₁₀Bi₈ oxide", "family": "optical oxide films and glasses", "design": {"base": "Ta", "second": "Hf", "second_percent": 10, "third": "La", "third_percent": 17, "fourth": "Bi", "fourth_percent": 8}, "nominal_atomic_percent": {"Bi": 2.5, "Hf": 3.12, "La": 5.31, "O": 68.75, "Ta": 20.31}, "method": "One cell of this glass, which learned potentials quenched from the melt and DFT then relaxed. One cell's values scatter about the glass's. Springs kept the hot anions from pairing. So fast a quench leaves more disorder than a real glass has, and the composition may really crystallise or unmix. VASP then calculated the cells in r²SCAN+rVV10 at one k-point, without spin. A cell counts as relaxed if no force is over 0.15 eV/Å. A learned potential proposes how the ions follow a strain or a field, and directions in which it slides are pinned. That can leave one cell's modulus a fifth too high. The moduli are Voigt's averages, an upper bound. Neighbours are counted within 1.32 times the cation's usual distance to its three nearest anions, and their means are over the cations. The mean bond length averages each kind of bond's median. The formation energy is from the elements' crystals and molecules, whose runs had their own cutoff and k-meshes, with no correction. The electrons' responses are plain r²SCAN's. The spectrum is of independent electrons on a finer mesh, with the empty bands raised by HSE06's shift. Tauc's line is fitted where α is 30,000 to 200,000 per cm, and no gap is given where it ends well below the cells' lowest transitions. The index is at 633 nm, from ε∞ in a finite field, with that spectrum's dispersion.", "check_against_measurements": {"summary": "Against measurements on dense films and bulk glasses of oxides and oxynitrides, this method's mean error, and its root-mean-square error in a change, were: density 1% low and 5% (45 cases); Young's modulus 18% low and 21% (29 cases); index 1% high and 3% (34 cases); dielectric constant κ 3% low and 37% (76 cases); Tauc gap 13% low and 23% (31 cases, and 1 with no value). Over amorphous materials of all sorts, they were 1% high and 2% for 50 bond lengths, and 1% high and 13% for 53 coordination numbers. No formation energy or thermal conductivity was compared.", "properties": {"density": {"bar": "met", "least_change_taken_as_resolved": "12%"}, "Young's modulus": {"bar": "missed, with an error in a change of 21% (23% among films), against a bar of 11% and 64% for predicting no change", "least_change_taken_as_resolved": "26%"}, "refractive index": {"bar": "missed, with an error in a change of 4.1% among films, against a bar of 3.5% and 19% for predicting no change", "least_change_taken_as_resolved": "7%"}, "dielectric constant κ": {"bar": "missed, with an error in a change of 37% (45% among films), against a bar of 15% and 90% for predicting no change", "least_change_taken_as_resolved": "57%"}, "Tauc gap": {"bar": "missed, with an error in a change of 23%, against a bar of 9% and 39% for predicting no change", "least_change_taken_as_resolved": "26%"}, "mean bond length": {"bar": "missed, with an error in a change of 2.7% among films, against a bar of 2% and 22% for predicting no change", "least_change_taken_as_resolved": "4%"}, "mean coordination number": {"bar": "missed, with an error in a change of 13% (15% among films), against a bar of 10% and 69% for predicting no change", "least_change_taken_as_resolved": "17%"}}}, "atoms_in_the_cell": {"Bi": 2, "Hf": 3, "La": 6, "O": 68, "Ta": 20}, "density_g_per_cm3": 7.836, "youngs_modulus_gpa": 95.985, "mean_coordination": 6.161, "mean_bond_length_angstrom": 2.146, "formation_energy_ev_per_atom": -3.186, "static_dielectric_constant": 21.023, "refractive_index": 2.121, "tauc_gap_ev": 4.748, "bulk_modulus_gpa": 88.222, "shear_modulus_gpa": 36.395, "electronic_dielectric_constant": 4.323, "hse06_gap_between_levels_at_gamma_ev": 4.464, "failures": [], "structure_from_the_learned_potential": {"cubic_cell_side_angstrom": 11.141, "positions_angstrom": {"Bi": [[4.243, 7.197, 9.006], [9.958, 0.18, 8.438]], "Hf": [[2.607, 10.423, 8.443], [8.377, 9.176, 5.324], [6.16, 6.693, 5.033]], "La": [[3.754, 8.512, 3.14], [6.197, 2.923, 6.981], [2.459, 1.4, 0.871], [1.696, 5.933, 0.632], [8.841, 5.726, 10.817], [8.214, 4.218, 3.45]], "O": [[9.909, 5.48, 4.378], [6.582, 2.936, 10.239], [3.708, 4.497, 4.617], [6.061, 7.999, 2.176], [1.196, 6.343, 5.232], [0.793, 0.645, 5.588], [0.02, 7.482, 7.55], [9.551, 9.381, 9.341], [9.945, 10.141, 6.488], [4.146, 6.962, 4.988], [5.488, 0.765, 7.257], [7.867, 1.181, 2.068], [8.147, 9.858, 3.334], [10.048, 8.249, 2.062], [7.903, 7.389, 4.041], [5.663, 0.26, 3.457], [4.289, 2.352, 2.903], [10.821, 10.692, 3.619], [2.315, 0.631, 3.272], [0.049, 2.039, 2.018], [3.018, 6.565, 7.456], [5.354, 4.215, 1.266], [4.309, 9.42, 7.822], [4.193, 10.4, 5.222], [6.199, 5.925, 10.792], [4.145, 10.072, 1.435], [8.054, 8.437, 0.378], [8.71, 7.445, 6.463], [1.75, 9.546, 6.763], [9.284, 1.444, 10.622], [0.019, 2.597, 7.43], [10.811, 4.665, 0.885], [8.427, 2.261, 7.499], [0.89, 10.475, 1.064], [1.751, 7.934, 1.838], [7.861, 4.603, 8.541], [2.172, 8.401, 9.41], [3.995, 6.3, 2.022], [0.642, 10.374, 9.051], [2.297, 4.109, 6.815], [1.638, 9.211, 4.019], [5.64, 1.103, 0.685], [0.864, 2.276, 10.652], [10.966, 7.083, 10.421], [8.489, 3.381, 0.962], [5.711, 8.912, 10.309], [10.411, 8.344, 4.85], [4.989, 4.241, 8.411], [9.8, 5.242, 7.034], [5.992, 5.353, 3.402], [9.377, 1.909, 4.2], [5.965, 6.744, 7.199], [7.25, 5.117, 5.806], [6.813, 2.501, 4.532], [2.336, 1.123, 7.777], [7.904, 6.149, 1.79], [3.528, 5.578, 10.367], [0.934, 2.894, 4.706], [3.651, 11.077, 10.097], [3.697, 2.789, 10.597], [10.049, 3.87, 9.729], [2.444, 4.045, 1.909], [3.523, 2.002, 5.581], [7.238, 10.961, 10.454], [6.34, 8.728, 5.439], [7.95, 7.251, 9.112], [7.466, 11.01, 5.576], [7.095, 9.602, 7.916]], "Ta": [[3.902, 0.88, 4.161], [2.827, 5.724, 5.856], [9.634, 3.577, 7.951], [4.05, 4.199, 2.776], [10.473, 6.592, 5.685], [0.259, 8.336, 9.137], [7.367, 0.843, 3.875], [7.508, 1.748, 0.243], [5.894, 6.171, 1.489], [11.133, 1.502, 3.837], [0.52, 9.885, 5.476], [5.125, 10.592, 11.128], [4.901, 4.073, 10.264], [7.583, 9.151, 9.727], [10.496, 2.863, 0.357], [0.498, 9.278, 2.333], [7.709, 6.176, 7.532], [1.747, 2.357, 6.467], [8.136, 8.238, 2.294], [5.586, 10.178, 6.675]]}}, "structure_relaxed_by_dft": {"cubic_cell_side_angstrom": 11.123, "positions_angstrom": {"Bi": [[4.258, 7.203, 8.979], [9.941, 0.203, 8.422]], "Hf": [[2.613, 10.39, 8.439], [8.36, 9.16, 5.346], [6.145, 6.679, 5.026]], "La": [[3.747, 8.499, 3.15], [6.177, 2.901, 6.978], [2.45, 1.397, 0.877], [1.683, 5.91, 0.65], [8.84, 5.71, 10.795], [8.202, 4.175, 3.415]], "O": [[9.868, 5.465, 4.338], [6.555, 2.939, 10.189], [3.754, 4.484, 4.638], [6.053, 8.005, 2.183], [1.192, 6.312, 5.195], [0.8, 0.64, 5.597], [0.013, 7.457, 7.512], [9.533, 9.351, 9.326], [9.919, 10.131, 6.48], [4.135, 6.96, 4.971], [5.472, 0.755, 7.31], [7.857, 1.202, 2.054], [8.149, 9.867, 3.344], [10.034, 8.238, 2.058], [7.887, 7.388, 4.044], [5.663, 0.254, 3.44], [4.303, 2.344, 2.882], [10.816, 10.67, 3.613], [2.268, 0.683, 3.291], [0.049, 2.035, 2.004], [2.987, 6.597, 7.43], [5.36, 4.211, 1.255], [4.307, 9.371, 7.809], [4.194, 10.405, 5.224], [6.162, 5.916, 10.761], [4.113, 10.104, 1.458], [8.022, 8.454, 0.386], [8.693, 7.418, 6.449], [1.745, 9.512, 6.765], [9.277, 1.435, 10.595], [0.032, 2.586, 7.435], [10.785, 4.65, 0.893], [8.412, 2.24, 7.498], [0.903, 10.467, 1.048], [1.761, 7.92, 1.834], [7.875, 4.597, 8.549], [2.182, 8.387, 9.395], [3.99, 6.283, 2.041], [0.647, 10.358, 9.049], [2.305, 4.107, 6.838], [1.643, 9.2, 4.011], [5.634, 1.115, 0.684], [0.873, 2.264, 10.61], [10.946, 7.061, 10.388], [8.456, 3.393, 0.935], [5.682, 8.895, 10.278], [10.388, 8.326, 4.838], [4.976, 4.274, 8.377], [9.776, 5.218, 6.995], [5.989, 5.335, 3.387], [9.372, 1.874, 4.196], [5.941, 6.75, 7.191], [7.208, 5.099, 5.81], [6.801, 2.485, 4.532], [2.345, 1.101, 7.759], [7.888, 6.159, 1.78], [3.514, 5.569, 10.369], [0.943, 2.897, 4.719], [3.64, 11.061, 10.09], [3.693, 2.78, 10.575], [10.053, 3.869, 9.717], [2.438, 4.039, 1.935], [3.546, 2.005, 5.577], [7.223, 10.953, 10.419], [6.322, 8.705, 5.437], [7.916, 7.243, 9.102], [7.412, 10.985, 5.581], [7.105, 9.585, 7.887]], "Ta": [[3.9, 0.891, 4.14], [2.823, 5.711, 5.856], [9.614, 3.569, 7.941], [4.061, 4.201, 2.784], [10.457, 6.565, 5.661], [0.264, 8.32, 9.103], [7.374, 0.823, 3.863], [7.477, 1.753, 0.224], [5.89, 6.169, 1.485], [0.024, 1.492, 3.829], [0.517, 9.859, 5.471], [5.114, 10.572, 11.118], [4.88, 4.084, 10.237], [7.579, 9.135, 9.712], [10.483, 2.842, 0.342], [0.504, 9.27, 2.324], [7.692, 6.158, 7.519], [1.753, 2.353, 6.474], [8.128, 8.235, 2.304], [5.585, 10.165, 6.668]]}}, "run_times": ["melt and quench on the learned potential PET-MAD-S 1.6 (with VASP's single points, to correct its pressure), 6 runs (99 to 100 atoms): 9,564 to 16,061 s each on 4 vCPUs (AMD EPYC).", "r²SCAN+rVV10 relaxation in VASP, 6 runs (99 to 100 atoms): 1,614 to 3,533 s each on 16 vCPUs (AMD EPYC, Intel Xeon).", "r²SCAN response to a field in VASP, 4 runs (99 to 100 atoms): 1,504 to 2,769 s each on 16 vCPUs (AMD EPYC, Intel Xeon).", "r²SCAN+rVV10 force constants in VASP, 4 runs (99 to 100 atoms): 811 to 1,257 s each on 16 vCPUs (AMD EPYC, Intel Xeon).", "r²SCAN+rVV10 elastic constants in VASP, 6 runs (99 to 100 atoms): 1,318 to 2,167 s each on 16 vCPUs (AMD EPYC, Intel Xeon).", "HSE06 levels in VASP, 4 runs (99 to 100 atoms): 358 to 602 s each on 16 vCPUs (AMD EPYC, Intel Xeon).", "r²SCAN optical spectrum in VASP, 4 runs (99 to 100 atoms): 906 to 1,251 s each on 16 vCPUs (AMD EPYC)."]}